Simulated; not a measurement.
{"formula": "La3Pd2Au3", "space_group": "Cmcm", "property": "Bader charges", "method": {"name": "r²SCAN, with Bader's analysis of the density", "program": "our DFT code", "known_error": "In our tests on over 100 crystals, our DFT code's and VASP's mean charges of an element differed by 0.01 e in the median, and by about 0.3 e at most, in perchlorates, where our DFT code's match a calculation with all the electrons."}, "notes": ["Sites are numbered by element in the order of the structure's list, and are given only where an element's atoms differ by 0.05 e or more.", "A Bader charge is not an oxidation state: in a salt it's usually smaller, and in an alloy it also counts how the atoms share the space.", "Our own script averages the atoms' charges, and gives any maximum of the density on a bond between two like atoms of a non-metal or metalloid to those atoms.", "Electrons between the atoms, as in an electride, count as an atom's unless the density has a maximum there.", "The values leave out spin–orbit coupling."], "structure": {"cell": {"a": 4.217, "b": 10.676, "c": 17.114}, "sites": [["La", "4c", 0, 0.1601, 0.25], ["La", "8f", 0, 0.4241, 0.101], ["Pd", "8f", 0, 0.2813, 0.6209], ["Au", "4c", 0, 0.8799, 0.25], ["Au", "8f", 0, 0.1283, 0.0333]], "relaxed_in": "r²SCAN", "starting_structure": "a calculated one from the Open Quantum Materials Database"}, "values": {"mean_charges_e": {"La": 1.56, "Pd": -0.79, "Au": -1.03}, "charges_of_unlike_sites_e": {"La1": 1.5, "La2": 1.59, "Au1": -1.36, "Au2": -0.87}, "mean_basin_volumes_Å3": {"La": 22.2, "Pd": 22.3, "Au": 27.2}}, "ground_state": {"method": "r²SCAN", "program": "our DFT code", "energy_above_hull_meV_per_atom": 0, "magnetic_order": "none"}, "run_times": {"this_property": ["Our DFT code, r²SCAN single point with Bader charges (16 atoms, 288 k-points): 26 s on 16 vCPUs (AMD EPYC)."]}}